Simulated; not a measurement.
{"material": "I4/mcm Ta₅Si₃(110) on P6/mmm YCu₅(0001)", "family": "joints between two conductors", "design": {"substrate": "YCu5", "film": "Ta5Si3", "fit": 1}, "method": "One abrupt interface between two stoichiometric slabs in vacuum, at 0 K, with the film strained to the substrate. Indices are on the axes of each space group's standard setting. Each crystal was relaxed beforehand in r²SCAN+rVV10 in VASP. The learned potential PET-MAD ranked its faces and endings, and with D3 chose the arrangement, and but for magnetic metals and some other magnets set the film's thinning and inner displacements and each slab's far face, which DFT holds as they are. r²SCAN+rVV10 in our DFT code (PAW, 480 eV, dipole correction) relaxed up to 6 Å on each side of the interface, and the same atoms of each slab alone, for up to three pairs of endings. The values are those of the pair with the highest work of separation less the cost of its two cuts, which is the potential's less what the bare slabs gain in DFT.", "check_against_measurements": {"summary": "The works were compared with published values for 30 pairs. The 6 pairs of solid elements, whose values rest on estimated surface energies, were 0.27 J/m² off (root mean square), but the 24 of a metal on a carbide, nitride or boride, mostly measured as liquid drops and then raised by 28% (the median by which the solid metals' calculated surface energies exceed their liquids' measured surface tensions), were 1.3 J/m² too high on average, and their differences hardly beat predicting none (1.15 against 1.26 J/m²). The work functions of 41 faces, nearly all of elements, were 0.31 eV off, and 0.11 eV too low on average. Works between other compounds, and the distance, are unchecked. About a fifth of the library was added after this comparison: most of its magnets, ordered alloys and semimetals, every crystal of over 24 atoms, and those with Pr, Nd or a noble gas.", "properties": {"work of separation": {"bar": "missed, with an error in a change of 1.18 J/m², against a bar of 0.45 and 1.44 for predicting no change", "least_change_taken_as_resolved": "1.45 J/m²"}, "contact potential": {"bar": "missed, with an error in a change of 0.41 eV, against a bar of 0.30 and 0.82 for predicting no change", "least_change_taken_as_resolved": "0.45 eV"}}}, "warnings": ["Nothing tests how far the two crystals would react in time, or whether this interface could be grown. Other faces, endings or oxygen contents can give very different values."], "substrate": {"formula": "YCu5", "space_group": "P6/mmm", "lattice_lengths_A": [4.995, 4.995, 4.01], "face": "(0001)", "cells_in_the_ending": 1, "outer_planes_before_relaxing": "Cu₃, YCu₂ at 2.0 Å", "on_the_relaxed_bare_face": "each element's outermost atom lies at a depth of 0.0 Å for Cu and 1.8 Å for Y", "bare_work_function_eV": 4.62}, "film": {"formula": "Ta5Si3", "space_group": "I4/mcm", "lattice_lengths_A": [9.935, 9.935, 5.081], "face": "(110)", "cells_in_the_ending": 1, "outer_planes_before_relaxing": "Ta₂Si, Ta₂ at 1.1 Å, Ta₂Si₂ at 2.5 Å", "on_the_relaxed_bare_face": "each element's outermost atom lies at a depth of 0.0 Å for Si and 0.1 Å for Ta", "note": "The lattice lengths are the unstrained crystal's, and the bare levels the strained film's.", "bare_work_function_eV": 4.12}, "fit": "3 cells of Ta₅Si₃(110) on 5 of YCu₅(0001), with [001] along [11-20], in 108.0 Å² and 186 atoms; the film is strained by +2.6% and −1.7% in the plane and −0.1% along its normal", "values": {"work_of_separation_J_per_m2": 3.7, "shortest_distance_across_A": 2.35, "contact_potential_eV": -0.5}, "standard_errors": {"work_of_separation_J_per_m2": 0.16, "contact_potential_eV": 0.65, "shortest_distance_across_A": 0.03}, "definitions": {"work_of_separation_J_per_m2": "The energy to part the interface into two relaxed slabs, with the film still strained.", "shortest_distance_across_A": "The shortest distance between an atom of the substrate and one of the film.", "contact_potential_eV": "The film's work function less the substrate's, on the bare faces that join.", "standard_errors": "Rough allowances for tied endings, a field in a slab, charge in r²SCAN's bands or a semimetal's gap on the k-mesh. They aren't statistical, and leave out the method's own error."}, "search": ["the learned potential PET-MAD, with D3's dispersion, relaxed 48 placings of 6 pairs of endings, and has a work of separation of 4.03 J/m² for this one", "YCu₅ ends, before relaxing and in one cell of its face, in Cu₃, YCu₂ at 2.0 Å", "Ta₅Si₃ ends, before relaxing and in one cell of its face, in Ta₂Si, Ta₂ at 1.1 Å, Ta₂Si₂ at 2.5 Å"], "other_endings": ["in the same DFT with YCu₅ ending in YCu₂, Cu₃ at 2.0 Å, which ranks 0.19 J/m² behind: contact potential +0.01 eV and work of separation 3.51 J/m², with a bare work function of 4.11 eV for YCu₅ and Si–Cu nearest across (its joined cell's furthest atom, of Y, moved 0.62 Å)", "in the same DFT with YCu₅ ending in YCu₂, Cu₃ at 2.0 Å and Ta₅Si₃ ending in Si₂, Ta₂Si at 1.1 Å, Ta₂ at 2.1 Å, which ranks 0.31 J/m² behind: contact potential +0.80 eV and work of separation 3.38 J/m², with a bare work function of 4.11 eV for YCu₅, a bare work function of 4.91 eV for Ta₅Si₃ and Si–Cu nearest across (its joined cell's furthest atom, of Y, moved 0.74 Å)", "another pair of endings ties with the first, in this ranking or in the potential's alone, so its values could have come first"], "bonding": "shortest distance across 2.35 Å (Si–Cu, the film's atom first); contacts within 1.17 times their covalent radii and 0.7 Å of both atoms' shortest: Si–Cu 5.6 per nm² at 2.35–2.45 Å, Ta–Cu 33.3 per nm² at 2.50–3.14 Å, Ta–Y 1.9 per nm² at 3.52 Å", "structure": {"cell_A": [[4.995, 0.0, 0.0], [-2.497, 21.628, 0.0], [0.0, 0.0, 38.4]], "symbols": "Y Cu Cu Cu Cu Cu Y Cu Cu Cu Cu Cu Y Cu Cu Cu Cu Cu Y Cu Cu Cu Cu Cu Y Cu Cu Cu Cu Cu Y Cu Cu Cu Cu Cu Y Cu Cu Cu Cu Cu Y Cu Cu Cu Cu Cu Y Cu Cu Cu Cu Cu Y Cu Cu Cu Cu Cu Y Cu Cu Cu Cu Cu Y Cu Cu Cu Cu Cu Y Cu Cu Cu Cu Cu Y Cu Cu Cu Cu Cu Y Cu Cu Cu Cu Cu Si Si Ta Ta Si Ta Ta Ta Ta Si Si Ta Ta Si Ta Ta Si Si Ta Ta Si Ta Ta Ta Ta Si Si Ta Ta Si Ta Ta Si Si Ta Ta Si Ta Ta Ta Ta Si Si Ta Ta Si Ta Ta Si Si Ta Ta Si Ta Ta Ta Ta Si Si Ta Ta Si Ta Ta Si Si Ta Ta Si Ta Ta Ta Ta Si Si Ta Ta Si Ta Ta Si Si Ta Ta Si Ta Ta Ta Ta Si Si Ta Ta Si Ta Ta", "substrate_atoms": 90, "positions_from_the_learned_potential_A": [[4.99, 0.0, 7.1], [0.0, 2.89, 6.87], [2.5, 1.44, 6.87], [3.75, 2.16, 8.89], [-0.0, 4.33, 8.89], [1.25, 2.16, 8.89], [4.99, 0.0, 10.94], [-0.0, 2.88, 10.89], [2.5, 1.44, 10.89], [3.75, 2.17, 12.85], [0.0, 4.34, 12.85], [1.25, 2.17, 12.85], [4.99, 0.0, 15.07], [-0.0, 2.91, 14.79], [2.49, 1.54, 14.82], [3.78, 2.23, 16.83], [-0.0, 4.28, 16.9], [1.21, 2.23, 16.84], [2.49, 4.33, 7.1], [2.5, 7.21, 6.87], [-0.0, 5.77, 6.87], [1.25, 6.49, 8.89], [2.5, 8.65, 8.89], [3.75, 6.49, 8.89], [2.5, 4.33, 10.94], [2.5, 7.21, 10.89], [0.0, 5.77, 10.89], [1.24, 6.5, 12.87], [2.5, 8.69, 12.88], [3.75, 6.5, 12.88], [2.5, 4.34, 15.18], [2.49, 7.27, 14.8], [0.0, 5.73, 14.84], [1.25, 6.56, 16.76], [2.49, 8.71, 16.95], [3.74, 6.56, 16.76], [-0.0, 8.65, 7.1], [0.0, 11.54, 6.87], [2.5, 10.09, 6.87], [3.75, 10.81, 8.89], [-0.0, 12.98, 8.89], [1.25, 10.82, 8.89], [-0.0, 8.65, 10.94], [-0.0, 11.54, 10.89], [2.5, 10.09, 10.89], [-1.25, 10.81, 12.93], [0.0, 12.94, 12.88], [1.25, 10.82, 12.94], [-0.0, 8.67, 15.05], [-0.0, 11.5, 14.97], [2.5, 10.13, 14.98], [3.74, 10.81, 17.18], [-0.0, 12.91, 16.95], [1.25, 10.81, 17.18], [2.49, 12.98, 7.1], [2.5, 15.86, 6.87], [-0.0, 14.42, 6.87], [1.25, 15.14, 8.89], [2.5, 17.3, 8.89], [-1.25, 15.14, 8.89], [2.5, 12.98, 10.94], [2.5, 15.86, 10.89], [0.0, 14.42, 10.89], [1.25, 15.13, 12.88], [2.5, 17.29, 12.85], [-1.25, 15.13, 12.88], [2.5, 12.96, 15.06], [2.5, 15.89, 14.84], [-0.0, 14.36, 14.8], [1.25, 15.06, 16.77], [2.5, 17.34, 16.9], [-1.24, 15.06, 16.77], [-0.0, 17.3, 7.1], [0.0, 20.19, 6.87], [2.5, 18.75, 6.87], [-1.25, 19.47, 8.89], [2.5, 0.0, 8.89], [1.25, 19.47, 8.89], [-0.0, 17.3, 10.94], [-0.0, 20.19, 10.89], [2.5, 18.75, 10.89], [-1.25, 19.46, 12.85], [-0.0, 21.63, 12.91], [1.25, 19.46, 12.85], [0.0, 17.29, 15.19], [-0.01, 20.09, 14.82], [2.5, 18.72, 14.8], [-1.29, 19.4, 16.84], [-0.01, 21.63, 16.63], [1.29, 19.4, 16.84], [1.25, 3.6, 31.53], [3.74, 3.6, 31.53], [2.5, 20.15, 30.51], [0.0, 1.47, 30.51], [-0.0, 21.62, 30.49], [2.5, 2.53, 29.45], [-0.0, 19.09, 29.45], [-1.25, 21.62, 28.06], [1.24, 21.62, 28.06], [2.49, 19.24, 28.05], [-0.01, 2.37, 28.05], [-0.01, 19.07, 26.62], [2.49, 2.55, 26.62], [-0.01, 21.62, 25.74], [-0.01, 1.47, 25.55], [2.49, 20.15, 25.55], [3.74, 3.6, 24.55], [1.24, 3.6, 24.55], [-0.0, 20.14, 23.58], [2.49, 1.48, 23.58], [2.49, 21.63, 23.39], [-0.0, 2.52, 22.48], [2.49, 19.1, 22.48], [1.24, 21.62, 21.08], [-1.25, 21.62, 21.08], [-0.01, 19.21, 21.12], [2.49, 2.41, 21.12], [2.5, 18.98, 19.52], [0.0, 2.64, 19.52], [-2.49, 21.62, 18.69], [2.5, 1.38, 18.81], [0.0, 20.25, 18.81], [1.25, 18.02, 31.53], [-1.25, 18.02, 31.53], [-0.0, 12.94, 30.51], [0.0, 15.89, 30.51], [2.5, 14.41, 30.49], [2.5, 16.94, 29.45], [2.5, 11.88, 29.45], [1.24, 14.41, 28.06], [-1.25, 14.41, 28.06], [-0.01, 12.03, 28.05], [-0.01, 16.79, 28.05], [2.49, 11.86, 26.62], [2.49, 16.97, 26.62], [2.49, 14.41, 25.74], [-0.01, 15.89, 25.55], [-0.0, 12.94, 25.55], [-1.25, 18.02, 24.55], [1.24, 18.02, 24.55], [2.49, 12.93, 23.55], [2.49, 15.89, 23.58], [-0.01, 14.41, 23.39], [-0.01, 16.94, 22.47], [-0.01, 11.85, 22.46], [-1.26, 14.41, 21.07], [1.25, 14.42, 21.07], [2.49, 12.05, 21.01], [2.49, 16.83, 21.14], [-0.0, 11.78, 19.52], [-0.0, 17.1, 19.44], [-0.0, 14.42, 18.74], [2.5, 15.8, 18.84], [2.49, 12.97, 18.57], [3.74, 10.81, 31.53], [1.25, 10.81, 31.53], [2.5, 5.73, 30.51], [2.5, 8.68, 30.51], [-0.0, 7.2, 30.49], [-0.0, 9.74, 29.45], [-0.0, 4.67, 29.45], [3.74, 7.2, 28.06], [1.24, 7.2, 28.06], [2.49, 4.83, 28.05], [2.49, 9.58, 28.05], [-0.01, 4.65, 26.62], [-0.01, 9.76, 26.62], [-0.01, 7.2, 25.74], [2.49, 8.68, 25.55], [2.49, 5.73, 25.55], [1.24, 10.81, 24.55], [3.74, 10.81, 24.55], [-0.0, 5.73, 23.58], [-0.01, 8.69, 23.55], [2.49, 7.22, 23.39], [2.49, 9.77, 22.46], [2.49, 4.68, 22.47], [1.24, 7.2, 21.07], [3.74, 7.21, 21.07], [-0.01, 4.79, 21.14], [-0.01, 9.57, 21.01], [2.49, 4.53, 19.45], [2.5, 9.85, 19.51], [2.49, 7.2, 18.74], [-0.0, 8.65, 18.57], [-0.0, 5.82, 18.84]], "relaxed_positions_A": [[4.99, 0.0, 7.1], [0.0, 2.89, 6.87], [2.5, 1.44, 6.87], [3.75, 2.16, 8.89], [-0.0, 4.33, 8.89], [1.25, 2.16, 8.89], [4.99, 0.0, 10.94], [0.0, 2.88, 10.89], [2.5, 1.44, 10.89], [3.75, 2.17, 12.86], [0.0, 4.34, 12.87], [1.25, 2.17, 12.86], [5.0, -0.0, 15.12], [-0.0, 2.89, 14.81], [2.5, 1.52, 14.84], [3.78, 2.25, 16.87], [0.0, 4.3, 16.88], [1.22, 2.25, 16.86], [2.49, 4.33, 7.1], [2.5, 7.21, 6.87], [-0.0, 5.77, 6.87], [1.25, 6.49, 8.89], [2.5, 8.65, 8.89], [3.75, 6.49, 8.89], [2.5, 4.33, 10.94], [2.5, 7.21, 10.89], [0.0, 5.77, 10.89], [1.24, 6.51, 12.88], [2.5, 8.69, 12.89], [3.75, 6.51, 12.88], [2.5, 4.35, 15.12], [2.5, 7.28, 14.82], [-0.0, 5.75, 14.85], [1.26, 6.56, 16.78], [2.5, 8.72, 17.02], [3.74, 6.56, 16.78], [-0.0, 8.65, 7.1], [0.0, 11.54, 6.87], [2.5, 10.09, 6.87], [3.75, 10.81, 8.89], [-0.0, 12.98, 8.89], [1.25, 10.82, 8.89], [-0.0, 8.65, 10.94], [0.0, 11.54, 10.89], [2.5, 10.09, 10.89], [-1.25, 10.81, 12.96], [0.0, 12.94, 12.89], [1.25, 10.81, 12.96], [-0.0, 8.67, 15.09], [-0.0, 11.5, 15.02], [2.5, 10.13, 15.02], [3.74, 10.81, 17.24], [-0.0, 12.91, 17.02], [1.25, 10.81, 17.24], [2.49, 12.98, 7.1], [2.5, 15.86, 6.87], [-0.0, 14.42, 6.87], [1.25, 15.14, 8.89], [2.5, 17.3, 8.89], [-1.25, 15.14, 8.89], [2.5, 12.98, 10.94], [2.5, 15.86, 10.89], [0.0, 14.42, 10.89], [1.25, 15.12, 12.88], [2.5, 17.29, 12.87], [-1.25, 15.12, 12.88], [2.5, 12.95, 15.09], [2.5, 15.88, 14.85], [-0.0, 14.35, 14.82], [1.24, 15.07, 16.78], [2.5, 17.33, 16.88], [-1.24, 15.07, 16.78], [-0.0, 17.3, 7.1], [0.0, 20.19, 6.87], [2.5, 18.75, 6.87], [-1.25, 19.47, 8.89], [2.5, 0.0, 8.89], [1.25, 19.47, 8.89], [-0.0, 17.3, 10.94], [0.0, 20.19, 10.89], [2.5, 18.75, 10.89], [-1.25, 19.46, 12.86], [0.0, 21.63, 12.92], [1.25, 19.46, 12.86], [-0.0, 17.28, 15.12], [0.0, 20.11, 14.84], [2.5, 18.73, 14.81], [-1.28, 19.38, 16.86], [0.0, 21.63, 16.66], [1.28, 19.38, 16.86], [1.25, 3.6, 31.58], [3.75, 3.6, 31.58], [2.5, 20.15, 30.56], [0.0, 1.47, 30.56], [0.0, 21.62, 30.53], [2.5, 2.53, 29.5], [0.0, 19.09, 29.5], [-1.25, 21.63, 28.11], [1.25, 21.63, 28.11], [2.49, 19.25, 28.1], [-0.0, 2.38, 28.1], [-0.0, 19.07, 26.66], [2.49, 2.55, 26.67], [-0.0, 21.63, 25.79], [-0.0, 1.48, 25.6], [2.5, 20.15, 25.6], [3.74, 3.6, 24.6], [1.25, 3.6, 24.6], [-0.0, 20.14, 23.63], [2.49, 1.48, 23.63], [2.49, 21.63, 23.45], [-0.0, 2.53, 22.53], [2.5, 19.1, 22.53], [1.24, 21.63, 21.14], [-1.25, 21.63, 21.14], [-0.0, 19.21, 21.16], [2.49, 2.41, 21.16], [2.5, 18.97, 19.56], [-0.0, 2.66, 19.55], [-2.5, 21.63, 18.7], [2.49, 1.38, 18.84], [-0.0, 20.24, 18.84], [1.25, 18.02, 31.58], [-1.25, 18.02, 31.58], [0.0, 12.94, 30.56], [0.0, 15.89, 30.56], [2.5, 14.42, 30.53], [2.5, 16.95, 29.5], [2.5, 11.88, 29.5], [1.25, 14.42, 28.11], [-1.25, 14.42, 28.11], [-0.01, 12.04, 28.1], [-0.0, 16.8, 28.1], [2.5, 11.86, 26.66], [2.49, 16.97, 26.67], [2.5, 14.42, 25.79], [-0.0, 15.9, 25.6], [-0.0, 12.94, 25.6], [-1.25, 18.02, 24.6], [1.25, 18.02, 24.6], [2.49, 12.92, 23.59], [2.49, 15.9, 23.62], [-0.0, 14.41, 23.44], [-0.0, 16.95, 22.52], [-0.0, 11.86, 22.5], [-1.26, 14.41, 21.13], [1.25, 14.41, 21.13], [2.49, 12.05, 21.04], [2.49, 16.83, 21.17], [-0.0, 11.8, 19.57], [-0.0, 17.13, 19.44], [-0.0, 14.46, 18.79], [2.49, 15.8, 18.86], [2.5, 12.99, 18.61], [3.75, 10.81, 31.58], [1.25, 10.81, 31.58], [2.5, 5.73, 30.56], [2.5, 8.68, 30.56], [0.0, 7.21, 30.53], [0.0, 9.74, 29.5], [0.0, 4.67, 29.5], [3.74, 7.21, 28.11], [1.25, 7.21, 28.11], [2.49, 4.83, 28.1], [2.49, 9.59, 28.1], [-0.0, 4.65, 26.66], [-0.0, 9.76, 26.67], [-0.0, 7.21, 25.79], [2.49, 8.69, 25.6], [2.5, 5.73, 25.6], [1.25, 10.81, 24.6], [3.74, 10.81, 24.6], [-0.0, 5.72, 23.62], [-0.0, 8.7, 23.59], [2.49, 7.22, 23.44], [2.49, 9.77, 22.5], [2.5, 4.68, 22.52], [1.24, 7.21, 21.13], [3.75, 7.21, 21.13], [-0.0, 4.8, 21.17], [-0.0, 9.58, 21.04], [2.5, 4.5, 19.45], [2.5, 9.82, 19.57], [2.5, 7.17, 18.79], [-0.0, 8.64, 18.61], [-0.0, 5.83, 18.86]], "largest_force_eV_per_A": 0.034}, "run_times": ["structure search with the learned potential PET-MAD and D3 (186 atoms): 538 s on 16 vCPUs (AMD EPYC).", "r²SCAN+rVV10 relaxation of a slab in our DFT code, 7 runs (90 to 186 atoms): 95 to 1,630 s each on 16 vCPUs (AMD EPYC, Intel Xeon).", "r²SCAN+rVV10 single point of a slab in our DFT code, 3 runs (186 atoms): 295 to 360 s each on 60 vCPUs (Intel Xeon).", "r²SCAN+rVV10 single point of a slab in our DFT code, 4 runs (90 to 96 atoms): 156 to 254 s each on 16 vCPUs (AMD EPYC)."]}